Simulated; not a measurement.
{"formula": "CaZrNbIr2", "space_group": "I-4m2", "property": "Mössbauer parameters", "of": {"nucleus": "193Ir"}, "method": {"name": "r²SCAN", "program": "dft", "known_error": "These runs use's own PAW data, which differ from the ground state's."}, "notes": ["Spin–orbit coupling is left out, which can move the gradients at and beside Ir. In our tests it moved some heavy elements' by next to nothing, and Bi's in Bi₂Se₃ by over half."], "values": {"sites": {"Ir": {"isomer_shift_mm_per_s": 2.85, "quadrupole_splitting_mm_per_s": -3.82, "Vzz_1e21_V_per_m2": -24.3, "asymmetry": 0.33, "Vzz_axis": "along c (towards a neighbouring Ir)"}}}, "structure": {"cell": {"a": 4.498, "c": 10.596}, "sites": [["Ca", "2a", 0, 0, 0], ["Zr", "2c", 0, 0.5, 0.25], ["Nb", "2d", 0, 0.5, 0.75], ["Ir", "4e", 0, 0, 0.3792]], "relaxed_in": "r²SCAN", "starting_structure": "a calculated one from the Open Quantum Materials Database"}, "ground_state": {"method": "r²SCAN", "program": "dft", "energy_above_hull_meV_per_atom": 6, "magnetic_order": "none"}, "notes_on_the_results": {"notes": ["The parameters are for atoms at rest. Velocities are for the γ ray of 73 keV. The splitting has the sign of eQVzz, for the ground level's tabulated quadrupole moment Q of +751 mb (Stone, IAEA, INDC(NDS)-0833, 2021).", "By Löwdin's projections in the DFT code, Ir's d orbitals hold 7.95 electrons, and dxy + dx²−y² − (dxz + dyz)/2 − dz² is +0.01, with z along the axis of Vzz. These counts move charge from anions to cations, so they compare only between sites with like neighbours, and to about 0.03 electron. A positive imbalance makes Vzz more positive, but uneven p orbitals, which aren't counted, often outweigh it.", "The isomer shift is against Ir metal, from the density at the nucleus by a straight line that is fitted to the measured shifts of 7 sites. So few sites make the known error itself unsure, and five of them are complex ions, which we calculated in salts of our own choice."]}, "run_times": {"this_property": ["r²SCAN single point with electric field gradients (5 atoms, 3,888 k-points): 1.8 min on 4 vCPUs (Intel Xeon).", "r²SCAN single point with electric field gradients on a coarser k-mesh as a check (5 atoms, 1,728 k-points): 23 s on 4 vCPUs (Intel Xeon).", "r²SCAN single point (5 atoms, 864 k-points): 16 s on 4 vCPUs (AMD EPYC).", "Together these used 9.9 vCPU-minutes."]}}